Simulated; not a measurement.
{"formula": "Rb3Pt2O4", "space_group": "Cmcm", "property": "effective masses", "method": {"name": "r²SCAN without spin–orbit coupling or phonons, as the bare bands' conductivity masses, averaged over each edge's carriers at 300 K", "program": "The DFT code and BoltzTraP2 26.3.1"}, "notes": ["A carrier's mass is the harmonic mean over directions.", "The distance to the next band is the least at one k-point, among the states within 0.1 eV of the edge.", "The moments are held in their order, which a real crystal may have lost at 300 K. Another order, even of nearly the same energy, can halve or double a heavy mass.", "Values are capped at 50 mₑ. A heavier mass is only rough, and the interpolation's noise can make it far too light.", "Coordinates of k are in the reciprocal axes of the conventional cell.", "The remaining notes are on the crystal's structure and ground state.", "The ground state's two gaps alone don't show whether spin–orbit coupling has inverted the bands.", "With spin–orbit coupling a gap in r²SCAN is usually too narrow, unless the bands are inverted, so it needn't be nearer the real one than the gap without.", "r²SCAN can choose the wrong magnetic order, or give one to a crystal that really has none."], "caution": "Some of these results are doubtful; see the notes after them.", "structure": {"cell": {"a": 6.24, "b": 9.782, "c": 11.692}, "sites": [["Rb", "4c", 0, 0.2827, 0.25], ["Rb", "8f", 0, 0.3516, 0.5707], ["Pt", "4a", 0, 0, 0], ["Pt", "4c", 0, 0.9245, 0.25], ["O", "16h", 0.2023, 0.0785, 0.6153]], "relaxed_in": "r²SCAN", "starting_structure": "a calculated one from the Open Quantum Materials Database"}, "values": {"electron_mass_mₑ": 17, "electron_masses_by_direction_mₑ": {"along c": 6.7, "along b": 47, "along a": "over 50"}, "electron_density_of_states_mass_mₑ": 15, "effective_density_of_conduction_states_at_300_K_per_cm3": 1.5e+21, "conduction_bottom_at": "near k = (0.29, 1, 0.5)", "distance_to_the_next_conduction_band_of_its_spin_eV": 2.39, "hole_mass_mₑ": 6.5, "hole_masses_by_direction_mₑ": {"along c": 3.4, "along a": 9.3, "along b": 18}, "hole_density_of_states_mass_mₑ": 6.5, "effective_density_of_valence_states_at_300_K_per_cm3": 4.1e+20, "valence_top_at": "Γ", "distance_to_the_next_valence_band_of_its_spin_eV": 0.0}, "ground_state": {"method": "r²SCAN", "program": "dft", "energy_above_hull_meV_per_atom": 0, "magnetic_order": "antiferromagnetic"}, "notes_on_the_results": {"notes": ["Spin–orbit coupling, which is left out, takes much of r²SCAN's gap, so the real masses may be far from these, and even several times lighter.", "Electrons, whose edge lies at a point near k = (0.29, 1, 0.5): 6.72 mₑ along c, 46.8 along b and 100 along a, with a harmonic mean of 16.7. Their density-of-states mass, with all bands and valleys, is 15.1 mₑ. At the edge's own wavevector, the next band of its spin lies 2.59 eV higher. Among the states within 0.1 eV of the edge, that vertical distance falls to about 2.39 eV.", "HSE06 puts the conduction bottom at zone-boundary point k = (0, 1, 0.5), so the electrons' masses may differ from these.", "HSE06 puts the valence top at zone-boundary point k = (0, 0, 0.5), so the holes' masses may differ from these.", "The gap of these bands, 0.30 eV, is well under HSE06's, 1.13, but HSE06 can overstate the gaps of such compounds, so either may be the nearer.", "The real crystal may be a metal, without these band edges.", "The remaining notes are on the crystal's structure and ground state.", "In r²SCAN, a gap as narrow as this crystal's is often half the real one, or less."], "on_the_method": {"known_error": "We have no test on magnets or on bands as narrow as its electrons' and holes', whose masses depend strongly on the functional, and whose real carriers often hop as small polarons."}}, "run_times": {"this_property": ["r²SCAN single point with band energies, 6 runs (18 atoms, 120 k-points, spin-polarised): from 20 s (bands at 1 k-point) to 2.2 min (bands at 320 k-points) on 16 vCPUs (Intel Xeon), summing to 7.5 min.", "BoltzTraP2, band interpolation and Boltzmann transport (18 atoms, 10 bands, 575 irreducible k-points): 6 s on 4 vCPUs (AMD EPYC).", "Together these used 2.0 vCPU-hours."]}}